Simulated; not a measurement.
{"formula": "SrWO4", "space_group": "I4_1/a", "property": "the optical frequencies, with the atoms that move in each", "method": {"name": "lattice dynamics at Γ, starting from the crystal as relaxed in BLYP", "program": "our DFT code", "run_in": "BLYP", "as_run": ["Our DFT code calculated the vibrations at Γ by perturbation theory in BLYP, for the relaxed crystal."], "in_general": "The harmonic frequencies at the zone centre of the primitive cell are calculated in the ground state's own method and magnetic order, for a metal or an insulator. They leave out the longitudinal shift, anharmonicity and the rest of the zone, so they can't show that a crystal is stable. Against 15 or more crystals' measurements, r²SCAN's and HSE06's highest frequency was typically 2 or 3% off, more if soft. Our DFT code gives the force constants, or VASP the forces on displaced atoms, from which our own scripts take them. The scripts impose the crystal's symmetry and the acoustic sum rule, and find the modes."}, "notes": ["Our DFT code calculated the vibrations at Γ by perturbation theory in BLYP, for the relaxed crystal."], "values": {"lowest_optical_vibration_at_Γ_in_cm⁻¹": 78, "highest_vibration_at_Γ_without_the_longitudinal_shift_in_cm⁻¹": 883}, "structure": {"origin_choice": 2, "cell": {"a": 5.548, "c": 12.303}, "sites": [["Sr", "4a", 0, 0.25, 0.125], ["W", "4b", 0, 0.25, 0.625], ["O", "16f", 0.1338, 0.0131, 0.7059]], "relaxed_in": "BLYP", "starting_structure": "a calculated one from the Materials Project"}, "notes_on_the_results": {"notes": ["Optical vibrations at Γ in cm⁻¹, each with the element that has the largest share of its kinetic energy: 78 (79% W), 93 (×2, 68% W), 115 (×2, 86% Sr), 118 (72% Sr), 123 (×2, 72% Sr), 136 (×2, 96% O), 139 (94% Sr), 173 (100% O), 208 (×2, 95% O), 233 (100% O), 248 (89% O), 286 (×2, 88% O), 310 (99% O), 313 (100% O), 354 (96% O), 355 (×2, 94% O), 380 (100% O), 381 (99% O), 761 (×2, 88% O), 762 (90% O), 767 (×2, 87% O), 801 (88% O), 882 (100% O), 883 (100% O). In a polar crystal these are the transverse frequencies.", "Each element's frequency in cm⁻¹, if one of its atoms moved in every primitive cell, all in step, with the other atoms held, as a root mean square over sites and directions: Sr 116, W 290 and O 497. The root mean square of all the frequencies at Γ, with the three acoustic ones as zero, is 426 cm⁻¹."]}, "run_times": {"this_calculation": ["Our DFT code, BLYP DFPT Γ-point phonons with their ground state (12 atoms, 4×4×4 k-mesh): 26 s on 16 vCPUs (Intel Xeon)."]}}